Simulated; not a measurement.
{"title": "HCl turning NH₂ into NH₃, on GaN(10-10), with one OH on each top Ga and one H on each top N (after 1 HCl)", "sort": "an anion's removal by an acid", "process": "chemical etching, by neutral molecules or atoms in a vacuum, with no ions, light or solvent", "equation": "*Ga + *NH₂ + HCl(g) → *Ga–Cl + NH₃(g)", "notation": "A star marks an atom that is bound to the rest of the solid, a dot a dangling bond, and (g) one molecule or atom in the gas. A cation is written with every halogen that touches it, shared ones included, and without its other anions, so that isn't its valence.", "surface": "GaN(10-10), with one OH on each top Ga and one H on each top N. The surface had already been through *Ga + *NH + HCl(g) → *Ga–Cl + *NH–H. Each earlier step gave the lowest such product that a search found, whatever its barrier.", "molecules": ["HCl, hydrogen chloride"], "series": [{"series": "A molecule parts over two of the surface's atoms (the etchant: HCl; the proton's relay: none; the earlier steps: 1 × HCl on one anion; the atoms to which its halves are drawn: a cation and NH₂)", "what_changes": "the surface and its site", "here": "GaN(10-10), with one OH on each top Ga and one H on each top N; Ga and NH₂"}, {"series": "A molecule parts over two of the surface's atoms (the etchant: HX; the proton's relay: none; the surface: GaN(10-10), with one OH on each top Ga and one H on each top N; the earlier steps: 1 × HX on one N; the atoms to which its halves are drawn: Ga and NH₂)", "what_changes": "the halogen X", "here": "Cl"}], "method": {"slab": "The slab was cut from the bulk crystal, with 4 bilayers and the same ending on its back. That and the lowest 2 bilayers are held. The best arrangements from annealing with the learned potential PET-MAD-S were at most 0.01 eV lower in DFT. For this record DFT relaxed all but the 66 held atoms of the slab's 134 (Ga₄₈N₄₈H₂₅O₁₂Cl), in a periodic cell of 10.85 by 10.35 Å at 118° (0.99 nm²) that is 30 Å high. The cell's sides and the held atoms' places were set beforehand, with our DFT code, another plane-wave PAW code.", "dft": "Plane-wave PAW DFT in VASP 6.6.1, with a cutoff of 500 eV, the Γ point alone, Gaussian smearing of 0.01 eV and a dipole correction. Each gas is one molecule in a box, at the same cutoff. The PAW datasets are VASP's Cl_h, Ga_d, H_GW, N_GW_new and O_GW_new, whose projectors are applied in real space on slabs. Structures were converged on r²SCAN+rVV10's own forces, to 0.03 eV/Å unless a doubt says otherwise, by our optimiser, in which a learned potential only chooses the next point. Each energy is then a single point from a fresh start, with its total moment held at a whole number. Where a closed shell on a slab had orbitals that polarise easily, or a narrow gap, a start with opposed moments was tried too, and a triplet if that won, if the gap was narrow or, in r²SCAN+rVV10, if one atom had filled and empty levels close together. A molecule with a small gap was tried at other total moments. Other methods began from r²SCAN+rVV10's moments, and on a slab kept an open shell's total. The lowest state is given, and that search can miss a lower one. The values in HSE06-D3(BJ), rev-vdW-DF2 and RPBE are such single points on r²SCAN+rVV10's structures, and not those methods' own minima or saddles. RPBE has no dispersion term, so can put a state that dispersion binds, as it does a large adsorbed molecule, far too high. Short launches in RPBE start each run, seed its spins, and print the charges of r²SCAN+rVV10's orbitals, which they then hold still. Their energies and forces, of which VASP can warn, aren't used. HSE06's exact exchange is on VASP's coarser grid (PRECFOCK = Fast), which by an estimate puts about 1% of such cases off by 0.02 to 0.05 eV, or over 10% of a small value.", "search": "Paths were searched with the potential PET-MAD (PET-MAD-S 1.6, learned from r²SCAN without spin), with D3(BJ) added. From 2 choices of reacting atoms it relaxed 151 poses with the bonds half made, tried to climb from 6 of them to saddles, and drove the bonds from 42 other starts, and found 1 path. 3 of the lowest paths were then tried in DFT. The record gives one that runs downhill from the gas if there is one, and otherwise the lowest, preferring those without side reactions. Each saddle has a negative curvature in DFT, and was followed down on both sides. A lower path, or another reaction altogether, may exist. Any barrier between the gas and the path's start wasn't searched for in DFT. Beside those counts, a second search from 21 new starts, with another learned potential, offered DFT two further paths. The path that is given came from it. The lowest product was also sought by a second search, from new starts.", "zero_point_terms": "They are harmonic, from the vibrations of 15 atoms at and around the reacting bonds, with all the others held. DFT's are from central differences of 0.03 Å, which soften the turning of an X–H, so that a free H₂'s or HF's reads up to about 200i cm⁻¹. "}, "known_errors": ["This sort of step hasn't been checked against measurements. Where 17 saddles from the same search were set against experiments, mostly for small molecules on silicon and metals, r²SCAN+rVV10's energy from the gas was off by 0.38 eV on average (70% of their mean size), and too low in 16. These checks, and any counts of repeated searches, are from calculations in our DFT code, another code. The quickest 26 of 28 steps that were searched afresh in both codes had the same sort of outcome, though in one a search found only a part of the path. Their r²SCAN+rVV10 barriers and other energies differed by a mean 0.018 eV (under 2%), and by at most 0.05 eV but for two reaction energies (0.13 and 0.28 eV), whose searches probably found different products. The other 2 weren't compared.", "In a random 44 steps with a whole barrier, a harder search from another seed moved that by a mean 0.04 eV (3%), and lowered no highest saddle by over 0.05 eV, but in two it found only a barrier 0.3 or 0.5 eV (5 or 48%) higher. Of eight with a partial or stray path, it lowered one by 1.05 eV (75% of those barriers' mean). Of 11 with no barrier, it gave a saddle in one. ", "Energies are electronic ones, extrapolated to no smearing, with no zero-point, thermal or entropy terms and no spin–orbit coupling. They hold for this slab and coverage, and the slab's size wasn't varied for this case.", "A surface that earlier steps prepared may not be in its lowest form. "], "doubts": ["Some of these results are doubtful; see the notes after them."], "reacting_bonds": {"mechanism_searched": "The molecule's Cl goes to Ga. Its H goes to NH₂, which leaves as NH₃.", "site_and_mechanism": "over two bonded atoms", "bonds_to_form": ["Ga76–Cl135", "N91–H136"], "bonds_to_break": ["Cl135–H136"], "bonds_free_to_break_or_stay": ["N91–Ga74", "N91–Ga76"]}, "outcome": "One saddle was found on the path. The last earlier step costs about 1 eV or more in r²SCAN+rVV10, and the values here include the relief of any strain that it left.", "values": [{"quantity": "barrier, for a later part of the step", "definition": "The energy of the saddle less that of the adsorbed complex. The path itself starts 1.58 eV above the latter, and no barrier between those two was calculated.", "eV": {"r²SCAN+rVV10": 1.94, "HSE06-D3(BJ)": 2.1, "rev-vdW-DF2": 1.95, "RPBE": 2.28}, "agreement": "The slab's 3 methods with dispersion span 0.16 eV, or 8% of r²SCAN+rVV10's value.", "zero_point_term_to_add_eV": {"r²SCAN+rVV10": 0.15}}, {"quantity": "saddle's energy from the gas, for a later part of the step", "definition": "The energy of the saddle less that of the reactants apart. It's negative where the saddle lies below the gas's level.", "eV": {"r²SCAN+rVV10": 1.65, "HSE06-D3(BJ)": 1.81, "rev-vdW-DF2": 1.68, "RPBE": 2.41}, "agreement": "The slab's 3 methods with dispersion agree on the sign, and span 0.16 eV, or 10% of r²SCAN+rVV10's value. RPBE, without dispersion, has the same sign as r²SCAN+rVV10.", "zero_point_term_to_add_eV": {"r²SCAN+rVV10": 0.18}}, {"quantity": "reverse barrier, for a part of the step", "definition": "The energy of the saddle less that of the path's end.", "eV": {"r²SCAN+rVV10": 2.1, "HSE06-D3(BJ)": 2.25, "rev-vdW-DF2": 2.14, "RPBE": 2.53}, "agreement": "The slab's 3 methods with dispersion span 0.15 eV, or 7% of r²SCAN+rVV10's value.", "zero_point_term_to_add_eV": {"r²SCAN+rVV10": 0.06}}, {"quantity": "largest rise, for a part of the step", "definition": "Each method's own largest rise from one state to a later one, between the reactants and the products, among the states that it calculated. In r²SCAN+rVV10 it's from the adsorbed complex to the saddle.", "eV": {"r²SCAN+rVV10": 1.94, "HSE06-D3(BJ)": 2.1, "rev-vdW-DF2": 1.95, "RPBE": 2.41}, "agreement": "The slab's 3 methods with dispersion span 0.16 eV, or 8% of r²SCAN+rVV10's value.", "zero_point_term_to_add_eV": {"r²SCAN+rVV10": 0.15}}, {"quantity": "adsorption energy", "definition": "The energy of the adsorbed complex less that of the reactants apart. It's negative where the gas binds, before it reacts. Only places near the reacting sites were searched.", "eV": {"r²SCAN+rVV10": -0.29, "HSE06-D3(BJ)": -0.29, "rev-vdW-DF2": -0.26, "RPBE": 0.12}, "agreement": "The slab's 3 methods with dispersion agree on the sign, and span 0.03 eV, or 10% of r²SCAN+rVV10's value. RPBE, without dispersion, has the opposite sign to r²SCAN+rVV10.", "zero_point_term_to_add_eV": {"r²SCAN+rVV10": 0.02}}, {"quantity": "reaction energy", "definition": "The energy of the products apart less that of the reactants apart. It's negative where the step releases energy. The surface after was relaxed from this path's end, and may not be in its lowest form.", "eV": {"r²SCAN+rVV10": 0.16, "HSE06-D3(BJ)": 0.17, "rev-vdW-DF2": 0.1, "RPBE": 0.07}, "agreement": "The slab's 3 methods with dispersion agree on the sign, and span 0.07 eV, or 44% of r²SCAN+rVV10's value. RPBE, without dispersion, has the same sign as r²SCAN+rVV10.", "zero_point_term_to_add_eV": {"r²SCAN+rVV10": 0.04}}, {"quantity": "reaction energy to the lowest product found"}, {"quantity": "reaction energy before anything leaves", "definition": "The energy of the path's end less that of the reactants apart.", "eV": {"r²SCAN+rVV10": -0.45, "HSE06-D3(BJ)": -0.44, "rev-vdW-DF2": -0.46, "RPBE": -0.13}, "agreement": "The slab's 3 methods with dispersion agree on the sign, and span 0.02 eV, or 4% of r²SCAN+rVV10's value. RPBE, without dispersion, has the same sign as r²SCAN+rVV10.", "zero_point_term_to_add_eV": {"r²SCAN+rVV10": 0.12}}, {"quantity": "desorption energy of what leaves", "definition": "The energy of the products apart less that of the path's end. It includes the surface's relaxation afterwards, and no barrier to it was searched for. In r²SCAN+rVV10 its surface after the step lies 0.21 eV above the lowest product found, so a better way to the gas may need up to that much less.", "eV": {"r²SCAN+rVV10": 0.62, "HSE06-D3(BJ)": 0.61, "rev-vdW-DF2": 0.56, "RPBE": 0.2}, "agreement": "The slab's 3 methods with dispersion agree on the sign, and span 0.06 eV, or 10% of r²SCAN+rVV10's value. RPBE, without dispersion, has the same sign as r²SCAN+rVV10.", "zero_point_term_to_add_eV": {"r²SCAN+rVV10": -0.08}}], "notes": ["The first search's path had its top at +1.65 eV from the reactants apart in r²SCAN+rVV10, and a saddle at which none of the step's bonds was clearly changing. So the search was repeated from another seed. That gave a path whose saddles and end reach +1.65 eV, and whose reaction energy, with any further reactions, is +0.16 eV. It was less sound or not clearly better, so this record gives the first. The first's reaction energy, with any further reactions, is +0.16 eV.", "No rate is given, since the barrier or the vibrations that were calculated don't support one."], "states": {"about": "All of these are r²SCAN+rVV10's, unless a key names another method. An atom's number is its place in the cell, and a bonded neighbour is any atom within about 1.3 times the sum of the covalent radii, which at a saddle can be a mere contact. Energies count from the surface before the step, with any arriving gas far away. An imaginary wavenumber is from DFT's curvature along a direction that the optimiser's model gave, so its size is roughly a lower limit. Stiff vibrations are the harmonic ones above 1300 cm⁻¹, of the atoms around the reacting bonds alone. A slab's gap and edges are those of the whole thin slab at its k-points, surface states and underside included, so they aren't the material's own. Where a molecule has no bound empty level, its LUMO is a state of its box. The dipole is the whole cell's, and is positive where its positive end is on top. Bader's charges are from VASP's smooth valence density, in basins that critic2 found, and in tests lay up to 0.23 e from those of our DFT code (about 6% of Si's, and 10% of H's). ", "in_order": [{"state": "the surface before the step", "is": "a minimum", "lengths_Å": {"N91–Ga74": 1.94, "N91–Ga76": 1.92}, "stiff_vibrations_per_cm": [1650, 2835, 3339, 3340, 3373], "bonded_neighbours_Å": {"Ga74": "N80 1.92, N67 1.92, N96 1.93, N91 1.94", "Ga76": "N93 1.92, N82 1.92, N69 1.92, N91 1.92", "N91": "H134 1.02, H109 1.05, Ga76 1.92, Ga74 1.94"}, "bader_charges_e": {"Ga74": 1.64, "Ga76": 1.65, "N91": -1.49}, "gap_eV": {"r²SCAN+rVV10": 2.88, "HSE06-D3(BJ)": 3.84}, "band_edges_from_the_vacuum_eV": {"r²SCAN+rVV10": {"highest_filled": -6.87, "lowest_empty": -3.98}, "HSE06-D3(BJ)": {"highest_filled": -7.49, "lowest_empty": -3.65}}, "dipole_e_Å": -0.21}, {"state": "the arriving gas", "is": "a molecule of HCl", "lengths_Å": {"Cl135–H136": 1.28}, "stiff_vibrations_per_cm": [2979], "bonded_neighbours_Å": {"Cl135": "H136 1.28", "H136": "Cl135 1.28"}, "bader_charges_e": {"Cl135": -0.3, "H136": 0.3}, "homo_lumo_gap_eV": {"r²SCAN+rVV10": 7.79, "HSE06-D3(BJ)": 8.3}}, {"state": "the adsorbed complex", "is": "a minimum off the path, the lowest that was found with the gas whole, which may lie at another site", "energy_eV": -0.29, "lengths_Å": {"Cl135–H136": 1.29, "H136–Cl133": 2.26, "Cl135–Cl133": 3.47}, "stiff_vibrations_per_cm": [1655, 2723, 2762, 3336, 3337, 3381], "bonded_neighbours_Å": {"Cl133": "Ga85 2.41", "Cl135": "H136 1.29", "H136": "Cl135 1.29"}, "bader_charges_e": {"Cl133": -0.64, "Cl135": -0.36, "H136": 0.34, "sum over the atoms from the gas": -0.02}, "gap_eV": {"r²SCAN+rVV10": 2.88, "HSE06-D3(BJ)": 3.84}, "dipole_e_Å": -0.31}, {"state": "the path's start", "is": "a minimum", "energy_eV": 1.29, "lengths_Å": {"Ga76–Cl135": 3.81, "N91–H136": 1.03, "Cl135–H136": 2.0, "N91–Ga74": 1.97, "N91–Ga76": 2.76}, "other_bonds_since_the_reactants": "Ga85–Cl135 and Ga87–Cl135 formed, and Ga85–Cl133 parted"}, {"state": "the saddle", "is": "a saddle", "energy_eV": 1.65, "lengths_Å": {"Ga76–Cl135": 3.36, "N91–H136": 1.02, "Cl135–H136": 2.17, "N91–Ga74": 1.99, "N91–Ga76": 3.37}, "angles_deg": {"H136–Cl135–Ga76": 57, "N91–Ga76–Cl135": 50, "Cl135–H136–N91": 123, "Ga74–N91–H136": 131, "Ga76–N91–H136": 50}, "stiff_vibrations_per_cm": [1428, 1540, 1649, 3093, 3280, 3352, 3379, 3410], "bonded_neighbours_Å": {"Ga74": "N80 1.91, N67 1.93, N96 1.94, N91 1.99", "Ga76": "N82 1.86, N93 1.87, N69 1.88", "N91": "H136 1.02, H109 1.03, H134 1.04, Ga74 1.99", "Cl135": "Ga85 2.37, Ga87 2.77", "H136": "N91 1.02"}, "bader_charges_e": {"Ga74": 1.63, "Ga76": 1.53, "N91": -1.4, "Cl135": -0.64, "H136": 0.49}, "gap_eV": {"r²SCAN+rVV10": 2.65, "HSE06-D3(BJ)": 3.6}, "dipole_e_Å": -0.34, "other_bonds_since_the_reactants": "Ga85–Cl135 and Ga87–Cl135 formed"}, {"state": "the path's end", "is": "a minimum", "energy_eV": -0.45, "lengths_Å": {"Ga76–Cl135": 2.35, "N91–H136": 1.02, "Cl135–H136": 5.21, "N91–Ga74": 5.31, "N91–Ga76": 6.24}, "stiff_vibrations_per_cm": [1644, 1659, 3279, 3299, 3404, 3515, 3551], "bonded_neighbours_Å": {"Ga74": "N96 1.89, N80 1.89, N67 1.91, Cl135 2.40", "Ga76": "N93 1.89, N82 1.89, N69 1.90, Cl135 2.35", "N91": "H134 1.01, H109 1.02, H136 1.02", "Cl135": "Ga76 2.35, Ga85 2.38, Ga74 2.40", "H136": "N91 1.02"}, "bader_charges_e": {"Ga74": 1.6, "Ga76": 1.59, "N91": -1.3, "Cl135": -0.57, "H136": 0.46}, "gap_eV": {"r²SCAN+rVV10": 2.33, "HSE06-D3(BJ)": 3.24}, "dipole_e_Å": -0.6, "other_bonds_since_the_reactants": "Ga74–Cl135 and Ga85–Cl135 formed, and Ga85–Cl133 parted"}, {"state": "the surface after the step", "is": "a minimum", "lengths_Å": {"Ga76–Cl135": 2.33}, "stiff_vibrations_per_cm": [3281, 3336], "bonded_neighbours_Å": {"Ga74": "N80 1.89, N96 1.89, N67 1.91, Cl135 2.40", "Ga76": "N82 1.89, N93 1.90, N69 1.91, Cl135 2.33", "Cl135": "Ga76 2.33, Ga85 2.38, Ga74 2.40"}, "bader_charges_e": {"Ga74": 1.6, "Ga76": 1.59, "Cl135": -0.58}, "gap_eV": {"r²SCAN+rVV10": 2.77, "HSE06-D3(BJ)": 3.73}, "band_edges_from_the_vacuum_eV": {"r²SCAN+rVV10": {"highest_filled": -7.36, "lowest_empty": -4.6}, "HSE06-D3(BJ)": {"highest_filled": -8.01, "lowest_empty": -4.29}}, "dipole_e_Å": -0.55, "other_bonds_since_the_reactants": "Ga74–Cl135, Ga85–Cl135 and Ga90–Cl133 formed, and Ga85–Cl133 parted"}, {"state": "the leaving gas", "is": "a molecule of NH₃", "lengths_Å": {"N91–H136": 1.01}, "stiff_vibrations_per_cm": [1662, 1662, 3443, 3565, 3565], "bonded_neighbours_Å": {"N91": "H136 1.01, H109 1.01, H134 1.01", "H136": "N91 1.01"}, "bader_charges_e": {"N91": -1.2, "H136": 0.39}, "homo_lumo_gap_eV": {"r²SCAN+rVV10": 6.21, "HSE06-D3(BJ)": 6.76}}]}, "structures": {"about": "Positions in Å of the reacting groups and the atoms that hold them, with the vacuum along +z. The minima and saddles are r²SCAN+rVV10's. The slab is periodic in its plane, so two bonded atoms may be printed a cell apart.", "the path's start": "N67 0.32 -0.55 14.63; N69 3.11 0.92 14.61; Ga74 -0.10 -0.01 16.44; Ga76 2.96 1.70 16.31; N80 -0.94 1.72 16.38; N82 1.88 3.23 16.37; Ga85 2.90 -1.97 17.77; Ga87 5.48 -0.08 17.53; N91 1.16 0.34 17.91; N93 4.55 1.66 17.33; N96 -1.12 -1.39 17.28; H109 0.86 1.22 18.46; H134 0.84 -0.40 18.67; Cl135 3.51 -0.44 19.41; H136 2.17 0.30 18.12", "the saddle": "N67 0.33 -0.56 14.69; N69 3.11 0.93 14.59; Ga74 -0.18 -0.04 16.47; Ga76 3.02 1.71 16.30; N80 -0.96 1.70 16.37; N82 1.87 3.18 16.38; Ga85 2.95 -1.87 17.92; Ga87 5.47 -0.06 17.47; N91 0.66 0.29 18.25; N93 4.62 1.72 17.26; N96 -1.18 -1.46 17.33; H109 -0.15 0.73 18.71; H134 0.82 -0.59 18.77; Cl135 3.32 0.08 19.22; H136 1.44 0.88 18.51", "the path's end": "N67 0.32 -0.56 14.62; N69 3.10 0.94 14.60; Ga74 -0.18 -0.02 16.38; Ga76 2.90 1.67 16.35; N80 -0.93 1.71 16.41; N82 1.84 3.24 16.40; Ga85 2.81 -1.83 17.49; Ga87 5.47 -0.02 17.42; N91 -3.13 -2.43 20.08; N93 4.55 1.70 17.27; N96 -1.10 -1.39 17.31; H109 -3.95 -1.91 20.41; H134 -3.08 -3.29 20.61; Cl135 1.72 0.26 17.81; H136 -2.31 -1.88 20.31"}, "notes_on_the_results": {"doubts": ["The path's start lies 1.58 eV above the adsorbed complex. No path up to it was converged, so a higher saddle may lie there.", "At the path's start Cl135–H136 parted already. No saddle was located for that, and one may lie higher.", "Another proposed path, which might be lower, came to nothing in DFT. It reacted in another way first.", "By the path's start O97 and Cl133 have already moved by over 1 Å, with Ga76–N91 and Ga85–Cl133 parted. No saddle was located for that, and one may lie higher.", "At the saddle none of the step's own bonds is clearly forming or breaking: each is either well beyond a bond's length or little changed by the unstable mode, in which H136 moves most. So it's either a very loose saddle or that of another motion on the way, such as a group's turning. Values that rest on it are this path's, and a better path may lie lower.", "The search also met a form of this surface that is 1.78 eV lower in r²SCAN+rVV10, in which the NH₂ has passed a proton to an OH and bonded to Ga85 again. So the site as described, from which the energies count, is only metastable."]}, "run_times": ["search for the lowest product with the learned potential PET-MAD and D3(BJ), 2 runs (134 to 136 atoms): 450 to 673 s each on 16 vCPUs (AMD EPYC).", "r²SCAN+rVV10 relaxation in VASP, with the learned potential PET-MAD choosing the steps (132 atoms): 1,681 s on 16 vCPUs (AMD EPYC).", "r²SCAN+rVV10 single point in VASP, after a rough start in RPBE, 22 runs (132 to 136 atoms): 326 to 1,283 s each on 32 vCPUs (AMD EPYC, Intel Xeon).", "r²SCAN+rVV10 relaxation of a molecule in VASP, with the learned potential PET-MAD choosing the steps, 4 runs (2 to 4 atoms): 57 to 159 s each on 8 vCPUs (AMD EPYC).", "r²SCAN+rVV10 single point of a molecule in VASP, after a rough start in RPBE, 4 runs (2 to 4 atoms): 77 to 130 s each on 8 vCPUs (AMD EPYC, Intel Xeon).", "r²SCAN+rVV10 relaxation in VASP, with the learned potential PET-MAD choosing the steps, 15 runs (132 to 136 atoms): 436 to 1,852 s each on 32 vCPUs (AMD EPYC, Intel Xeon).", "relaxations with the learned potential PET-MAD and D3(BJ), 2 runs (132 to 134 atoms): 185 to 637 s each on 8 vCPUs (AMD EPYC, Intel Xeon).", "search for the step's paths with the learned potential PET-MAD and D3(BJ), 2 runs (136 atoms): 9,819 to 16,756 s each on 16 vCPUs (AMD EPYC, Intel Xeon).", "starts for a second search with the learned potential PET-MAD and D3(BJ), 2 runs (136 atoms): 281 to 420 s each on 8 vCPUs (AMD EPYC).", "searches for saddles and their ends with a learned potential, and not DFT, 2 runs (136 atoms): 216 to 259 s each on one shared H100.", "single points on a second search's paths with the learned potential PET-MAD and D3(BJ), 2 runs (136 atoms): 221 to 288 s each on 4 vCPUs (AMD EPYC, Intel Xeon).", "r²SCAN+rVV10 search for saddles and their ends in VASP, with the learned potential PET-MAD choosing the steps, 2 runs (136 atoms): 6,533 to 59,724 s each on 32 vCPUs (AMD EPYC).", "first guesses at the step's saddles with the learned potential PET-MAD and D3(BJ) (136 atoms): 482 s on 16 vCPUs (AMD EPYC).", "relaxations with a learned potential, and not DFT (132 atoms): 48 s on one shared H100.", "checks of the proposed structures with the learned potential PET-MAD and D3(BJ) (136 atoms): 43 s on 8 vCPUs (Intel Xeon).", "rev-vdW-DF2 single point in VASP, after a rough start in RPBE, 11 runs (132 to 136 atoms): 276 to 822 s each on 16 vCPUs (AMD EPYC).", "RPBE single point in VASP, after a rough start in RPBE, 11 runs (132 to 136 atoms): 218 to 481 s each on 16 vCPUs (AMD EPYC, Intel Xeon).", "HSE06-D3(BJ) single point in VASP, after a rough start in RPBE, 11 runs (132 to 136 atoms): 669 to 1,309 s each on 32 vCPUs (AMD EPYC, Intel Xeon).", "rev-vdW-DF2 single point of a molecule in VASP, after a rough start in RPBE, 2 runs (2 to 4 atoms): 33 to 48 s each on 8 vCPUs (AMD EPYC).", "RPBE single point of a molecule in VASP, after a rough start in RPBE, 2 runs (2 to 4 atoms): 18 to 26 s each on 8 vCPUs (AMD EPYC).", "HSE06-D3(BJ) single point of a molecule in VASP, after a rough start in RPBE, 2 runs (2 to 4 atoms): 27 to 37 s each on 8 vCPUs (AMD EPYC).", "r²SCAN+rVV10 force constants by finite differences in VASP, 10 runs (132 to 136 atoms): 7,633 to 13,994 s each on 32 vCPUs (AMD EPYC, Intel Xeon).", "r²SCAN+rVV10 force constants by finite differences in VASP, 2 runs (2 to 4 atoms): 359 to 451 s each on 8 vCPUs (AMD EPYC)."]}